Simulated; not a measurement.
{"series": "Ions by the loss of Cl from MCl3(dmae), in the gas", "what_changes": "the central atom, M", "about": "These values are gathered from the members' own records, and the series may have further members that aren't given here. A pair of members is compared in the methods that have both. The methods disagree on it if two put it in opposite orders, each by more than any stated margin, and it's otherwise too close to tell if one is within that margin. Signs are counted likewise. A percentage is null where the mean size is within the margin. Agreement between methods doesn't show that they're right.", "quantities": [{"quantity": "the threshold at 0 K of dissociative attachment, with the electron on what is lost, in eV", "methods_and_checks": ["A threshold is the least energy that an electron has to bring for the parts at rest, with no barrier or resonance calculated, and a negative one means that the step gives out energy. Single points in PySCF, in a triple-zeta basis with diffuse functions (quadruple zeta for CCSD(T)), on ωB97X-D3(BJ) structures, with a shared spin–orbit shift and, unless the value is vertical, zero-point energy. A member may never have been made. Each ion has the lowest form that any start reached. Other isomers weren't searched for, and may lie lower. Thresholds of attachment aren't checked against measurements."], "members": [{"member": "e⁻ + TiCl3(dmae) → TiCl2(dmae) + Cl⁻", "ωB97M-V": -0.3, "PBE0-D3(BJ)": -0.05, "r²SCAN-D4": 0.34, "B2GP-PLYP-D3(BJ)": 0.16}, {"member": "e⁻ + ZrCl3(dmae) → ZrCl2(dmae) + Cl⁻", "ωB97M-V": 1.36, "PBE0-D3(BJ)": 1.37, "r²SCAN-D4": 1.4, "B2GP-PLYP-D3(BJ)": 1.51}, {"member": "e⁻ + SiCl3(dmae) → SiCl2(dmae) + Cl⁻", "ωB97M-V": 1.02, "PBE0-D3(BJ)": 0.86, "r²SCAN-D4": 0.79, "B2GP-PLYP-D3(BJ)": 0.97}, {"member": "e⁻ + GeCl3(dmae) → GeCl2(dmae) + Cl⁻", "ωB97M-V": -0.01, "PBE0-D3(BJ)": -0.03, "r²SCAN-D4": -0.12, "B2GP-PLYP-D3(BJ)": 0.05}, {"member": "e⁻ + SnCl3(dmae) → SnCl2(dmae) + Cl⁻", "ωB97M-V": 0.03, "PBE0-D3(BJ)": 0.01, "r²SCAN-D4": -0.03, "B2GP-PLYP-D3(BJ)": 0.04}], "agreement": {"margin": 0.05, "all methods": {"on_each_member's_sign": {"agree": 2, "disagree": 1, "too_close_to_tell": 2}, "on_each_pair's_order": {"agree": 7, "disagree": 2, "too_close_to_tell": 1}}, "PBE0-D3(BJ) against ωB97M-V": {"on_each_member's_sign": {"agree": 2, "disagree": 0, "too_close_to_tell": 3}, "on_each_pair's_order": {"agree": 8, "disagree": 0, "too_close_to_tell": 2}, "mean_difference": 0.012, "mean_absolute_difference_as_percent_of_the_mean_size": 16.9, "mean_absolute_difference_in_changes_between_members_as_percent_of_their_mean_size": 19.5}, "r²SCAN-D4 against ωB97M-V": {"on_each_member's_sign": {"agree": 2, "disagree": 1, "too_close_to_tell": 2}, "on_each_pair's_order": {"agree": 7, "disagree": 2, "too_close_to_tell": 1}, "mean_difference": 0.056, "mean_absolute_difference_as_percent_of_the_mean_size": 39.7, "mean_absolute_difference_in_changes_between_members_as_percent_of_their_mean_size": 43.4}, "B2GP-PLYP-D3(BJ) against ωB97M-V": {"on_each_member's_sign": {"agree": 2, "disagree": 1, "too_close_to_tell": 2}, "on_each_pair's_order": {"agree": 7, "disagree": 2, "too_close_to_tell": 1}, "mean_difference": 0.126, "mean_absolute_difference_as_percent_of_the_mean_size": 26.8, "mean_absolute_difference_in_changes_between_members_as_percent_of_their_mean_size": 26.7}}}, {"quantity": "the threshold at 0 K of dissociative ionisation, in eV", "methods_and_checks": ["A threshold is the least energy that an electron has to bring for the parts at rest, with no barrier or resonance calculated, and a negative one means that the step gives out energy. Single points in PySCF, in a triple-zeta basis with diffuse functions (quadruple zeta for CCSD(T)), on ωB97X-D3(BJ) structures, with a shared spin–orbit shift and, unless the value is vertical, zero-point energy. A member may never have been made. Each ion has the lowest form that any start reached. Other isomers weren't searched for, and may lie lower. The check that follows covers only the members that are marked as within it. On 16 measured thresholds of dissociative ionisation (of halomethanes, three hydrides and three carbonyls), ωB97M-V is off by a mean of 0.25 eV (2.1%), which passes the limit of 3% that was set beforehand, as do its trends."], "members": [{"member": "e⁻ + TiCl3(dmae) → TiCl2(dmae)⁺ + Cl + 2 e⁻", "ωB97M-V": 10.2, "PBE0-D3(BJ)": 10.15, "r²SCAN-D4": 10.23, "B2GP-PLYP-D3(BJ)": 10.15}, {"member": "e⁻ + ZrCl3(dmae) → ZrCl2(dmae)⁺ + Cl + 2 e⁻", "ωB97M-V": 10.65, "PBE0-D3(BJ)": 10.54, "r²SCAN-D4": 10.62, "B2GP-PLYP-D3(BJ)": 10.6}, {"member": "e⁻ + SiCl3(dmae) → SiCl2(dmae)⁺ + Cl + 2 e⁻", "ωB97M-V": 9.31, "PBE0-D3(BJ)": 9.28, "r²SCAN-D4": 9.35, "B2GP-PLYP-D3(BJ)": 9.2}, {"member": "e⁻ + GeCl3(dmae) → GeCl2(dmae)⁺ + Cl + 2 e⁻", "ωB97M-V": 9.42, "PBE0-D3(BJ)": 9.39, "r²SCAN-D4": 9.46, "B2GP-PLYP-D3(BJ)": 9.32}, {"member": "e⁻ + SnCl3(dmae) → SnCl2(dmae)⁺ + Cl + 2 e⁻", "ωB97M-V": 10.1, "PBE0-D3(BJ)": 10.04, "r²SCAN-D4": 10.14, "B2GP-PLYP-D3(BJ)": 10.01}], "agreement": {"margin": 0.05, "all methods": {"on_each_member's_sign": {"agree": 5, "disagree": 0}, "on_each_pair's_order": {"agree": 10, "disagree": 0}}, "PBE0-D3(BJ) against ωB97M-V": {"on_each_member's_sign": {"agree": 5, "disagree": 0}, "on_each_pair's_order": {"agree": 10, "disagree": 0}, "mean_difference": -0.056, "mean_absolute_difference_as_percent_of_the_mean_size": 0.6, "mean_absolute_difference_in_changes_between_members_as_percent_of_their_mean_size": 5.5}, "r²SCAN-D4 against ωB97M-V": {"on_each_member's_sign": {"agree": 5, "disagree": 0}, "on_each_pair's_order": {"agree": 10, "disagree": 0}, "mean_difference": 0.024, "mean_absolute_difference_as_percent_of_the_mean_size": 0.4, "mean_absolute_difference_in_changes_between_members_as_percent_of_their_mean_size": 4.3}, "B2GP-PLYP-D3(BJ) against ωB97M-V": {"on_each_member's_sign": {"agree": 5, "disagree": 0}, "on_each_pair's_order": {"agree": 10, "disagree": 0}, "mean_difference": -0.08, "mean_absolute_difference_as_percent_of_the_mean_size": 0.8, "mean_absolute_difference_in_changes_between_members_as_percent_of_their_mean_size": 4.9}}}, {"quantity": "the threshold at 0 K of dissociative attachment, with the electron on what remains, in eV", "methods_and_checks": ["A threshold is the least energy that an electron has to bring for the parts at rest, with no barrier or resonance calculated, and a negative one means that the step gives out energy. Single points in PySCF, in a triple-zeta basis with diffuse functions (quadruple zeta for CCSD(T)), on ωB97X-D3(BJ) structures, with a shared spin–orbit shift and, unless the value is vertical, zero-point energy. A member may never have been made. Each ion has the lowest form that any start reached. Other isomers weren't searched for, and may lie lower. Thresholds of attachment aren't checked against measurements."], "members": [{"member": "e⁻ + TiCl3(dmae) → TiCl2(dmae)⁻ + Cl", "note": "ωB97M-V lies 0.30 eV outside the other functionals' range for this value, so the main value is unsure. In smaller compounds of transition metals where it did so, CCSD(T) usually lay towards the others.", "ωB97M-V": 2.43, "PBE0-D3(BJ)": 2.73, "r²SCAN-D4": 3.27, "B2GP-PLYP-D3(BJ)": 3.0}, {"member": "e⁻ + ZrCl3(dmae) → ZrCl2(dmae)⁻ + Cl", "ωB97M-V": 4.38, "PBE0-D3(BJ)": 4.46, "r²SCAN-D4": 4.46, "B2GP-PLYP-D3(BJ)": 4.47}, {"member": "e⁻ + SiCl3(dmae) → SiCl2(dmae)⁻ (as loosely held pieces) + Cl", "note": "SiCl2(dmae)⁻ has 1 stretched or broken Si–Cl bond (5.72 Å). Without the long bond, its pieces are C4H10ClNOSi (Hirshfeld charge -0.26) and Cl (Hirshfeld charge -0.74). So this value isn't comparable with an intact ion's.", "ωB97M-V": 2.29, "PBE0-D3(BJ)": 2.36, "r²SCAN-D4": 2.46, "B2GP-PLYP-D3(BJ)": 2.32}, {"member": "e⁻ + GeCl3(dmae) → GeCl2(dmae)⁻ (rearranged) + Cl", "note": "GeCl2(dmae)⁻ has 1 stretched or broken Ge–N bond (4.55 Å). So this value isn't comparable with an intact ion's.", "ωB97M-V": 0.47, "PBE0-D3(BJ)": 0.57, "r²SCAN-D4": 0.57, "B2GP-PLYP-D3(BJ)": 0.59}, {"member": "e⁻ + SnCl3(dmae) → SnCl2(dmae)⁻ (rearranged) + Cl", "note": "SnCl2(dmae)⁻ has 1 stretched or broken Sn–N bond (5.17 Å). So this value isn't comparable with an intact ion's.", "ωB97M-V": 0.42, "PBE0-D3(BJ)": 0.46, "r²SCAN-D4": 0.48, "B2GP-PLYP-D3(BJ)": 0.4}], "agreement": {"margin": 0.05, "all methods": {"on_each_member's_sign": {"agree": 5, "disagree": 0}, "on_each_pair's_order": {"agree": 9, "disagree": 0, "too_close_to_tell": 1}}, "PBE0-D3(BJ) against ωB97M-V": {"on_each_member's_sign": {"agree": 5, "disagree": 0}, "on_each_pair's_order": {"agree": 9, "disagree": 0, "too_close_to_tell": 1}, "mean_difference": 0.118, "mean_absolute_difference_as_percent_of_the_mean_size": 5.9, "mean_absolute_difference_in_changes_between_members_as_percent_of_their_mean_size": 5.6}, "r²SCAN-D4 against ωB97M-V": {"on_each_member's_sign": {"agree": 5, "disagree": 0}, "on_each_pair's_order": {"agree": 9, "disagree": 0, "too_close_to_tell": 1}, "mean_difference": 0.25, "mean_absolute_difference_as_percent_of_the_mean_size": 12.5, "mean_absolute_difference_in_changes_between_members_as_percent_of_their_mean_size": 16.7}, "B2GP-PLYP-D3(BJ) against ωB97M-V": {"on_each_member's_sign": {"agree": 5, "disagree": 0}, "on_each_pair's_order": {"agree": 9, "disagree": 0, "too_close_to_tell": 1}, "mean_difference": 0.158, "mean_absolute_difference_as_percent_of_the_mean_size": 8.3, "mean_absolute_difference_in_changes_between_members_as_percent_of_their_mean_size": 12.9}}}]}